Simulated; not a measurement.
{"formula": "RbTl2CuBr5", "space_group": "I4cm", "property": "altermagnetism and spin splitting", "method": {"name": "r²SCAN+U+rVV10 (U = 3 eV on Cu)", "program": "dft", "known_error": "Its classing of a given order agreed with a second analysis for all 137 antiferromagnets in our tests, so it is as sure as the calculated order and structure."}, "notes": ["These values belong to the calculated collinear order, which may well not be the real one, and another order would have others.", "The values leave out spin–orbit coupling.", "The remaining notes are on the crystal's structure and ground state.", "r²SCAN+U+rVV10 can choose the wrong magnetic order, or give one to a crystal that really has none.", "With a U, an order of the d orbitals can distort a crystal far more than it really does."], "caution": "The crystal's structure or ground state is in some doubt; see the notes after the results.", "structure": {"cell": {"a": 8.589, "c": 14.901}, "sites": [["Rb", "4a", 0, 0, 0], ["Tl", "8c", 0.1582, 0.6582, 0.2487], ["Cu", "4b", 0.5, 0, 0.4987], ["Br", "4a", 0, 0, 0.2487], ["Br", "8c", 0.1499, 0.6499, 0.8969], ["Br", "8c", 0.153, 0.653, 0.6026]], "relaxed_in": "r²SCAN+U+rVV10 (U = 3 eV on Cu)", "starting_structure": "a calculated one from the Alexandria database"}, "values": {"is_altermagnet": false, "largest_spin_moment_within_a_sphere_μB": 0.35, "best_other_order_less_best_altermagnet_meV_per_magnetic_atom": -4.3}, "ground_state": {"method": "r²SCAN+U+rVV10", "program": "dft", "energy_above_hull_meV_per_atom": 22, "magnetic_order": "antiferromagnetic", "kind_of_order_is_decided_in_this_method": false}, "notes_on_the_results": {"notes": ["In the calculated order, spins are opposed in half of the Cu–Cu pairs at 6.07 Å and in none at 7.45 Å. The real crystal's pattern can be another.", "It isn't an altermagnet, since a translation takes one spin's atoms to the other's, which makes the two spins' bands the same at every k-point. Of the orders that were searched, the best altermagnet lies 4.3 meV per Cu higher. That compares the best order of each sort on the structure and k-points of the search's rougher runs, and so leaves out what each gains by relaxing.", "The remaining notes are on the crystal's structure and ground state.", "The crystal's structure is within 0.1 Å of space group I4/mcm.", "The crystal's relaxation began in space group I4/mcm with 18 atoms in the primitive cell, and didn't keep that symmetry.", "The magnetic order is undecided, since the lowest states are too close to rank with confidence.", "The ground state's Fermi level lies about 0.2 eV below a gap of about 3.5 eV, with 4 holes between them for every 36 atoms.", "The crystal comes out as a metal with its U, which suits insulators: a U favours moments, and an order of charges or orbitals that would open a gap can be missed.", "Spin–orbit coupling takes the ground state's density of states at the Fermi level from 0.35 to 0.43 per eV per atom."]}}